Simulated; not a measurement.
{"material": "amorphous SiO₂/largely crystalline HfO₂ with an oxide layer of 50% Ga and 50% V", "family": "dipole layers between amorphous silica and largely crystalline hafnia", "design": {"dopant": "V", "codopant": "Ga", "share": 50}, "added_cations_1e14_per_cm2": {"Ga": 3.63, "V": 3.63}, "method": "Learned potentials made this structure. NEP89 quenched the two films, and PET-MAD relaxed them, and then, with every mass set to 25 u, melted the middle of the stack at 5000 K, held it at 3200 K for 4.5 ps, cooled it to 1400 K in 9 ps and then to 100 K, and relaxed it. r²SCAN at 500 eV (PAW, Γ point, dipole correction) then relaxed it for up to 12 steps, towards 0.12 eV/Å. Atoms tagged 0 stayed where the potentials put them, and those tagged 2 moved as one body. The undoped stacks' and crystalline oxides' values were calculated beforehand in the DFT code, with the same PAW files. A threshold shift is the vacuum step of a blank, which is the same stack with a layer of HfO₂, less this stack's.", "check_against_measurements": "This method missed its check: for six elements, differences between mean shifts were 0.32 V off, where 0.25 was allowed and predicting no change gives 0.44. That supports a large change's direction, and not its size. The other quantities are unchecked. No measured shift was compared for Ga. No measured shift was compared for V.", "limits": "There is no silicon channel, gate metal or fixed charge, and the layer was put at the interface by hand. The potentials have no explicit long-range electrostatics. PET-MAD's energies favour large dipoles more than r²SCAN's do, so it probably exaggerates differences between layers. The slab's free faces can set its gap. The melt's height is fixed by an assumed volume for each oxide, which the added thickness mostly repeats.", "note": "This is one small glass. Its step scatters from glass to glass by 0.6 to 1.2 V, depending on the layer, so only the mean of many is a prediction. A state's shares are as the DFT code divides it among the atoms, and another division would give other shares.", "zero_of_the_shifts": "The blank only adds HfO₂ to HfO₂, which should shift nothing, yet its vacuum step lies 0.26 ± 0.05 V from that of the stack with no layer, for an unknown cause. So the zero of these shifts is unsure by about that much, and those from the blank were mostly more negative than the measured ones. This layer's mean shift is negative from the blank and positive from the stack with no layer, so the calculation doesn't show which way it moves a threshold.", "threshold_shift_of_all_cells_V": {"mean": -0.063, "standard_error": 0.073, "cells": 124, "mean_from_the_stack_with_no_layer": 0.216}, "r2SCAN": {"vacuum_step_hafnia_less_silica_eV": -1.652, "slab_gap_eV": 1.668, "highest_filled_state_shares": {"O": 0.96, "Si": 0.0, "Hf": 0.03, "V": 0.0, "Ga": 0.0}, "lowest_empty_state_shares": {"O": 0.27, "Si": 0.0, "Hf": 0.01, "V": 0.71, "Ga": 0.0}, "threshold_shift_V": -0.17, "largest_force_left_eV_per_angstrom": 0.041, "dopants": {"Ga": {"effective_coordination_number": 4.33, "oxygen_bond_angstrom": 1.89, "share_of_its_oxygens_on_Si": 0.38, "share_of_its_oxygens_on_Hf": 0.56}, "V": {"effective_coordination_number": 3.88, "oxygen_bond_angstrom": 1.709, "share_of_its_oxygens_on_Si": 0.14, "share_of_its_oxygens_on_Hf": 0.5}}, "Si_O_Si_bridges": 42, "oxygens_on_one_Si": 12, "O_O_bonds": 0}, "structure_from_the_learned_potentials": {"cell_angstrom": [10.5, 10.5, 29.0], "elements": "O O Si O O O O O O Si Si Si Si O O Si O Si O O O Si Si O O Si O O Si O O O O Si O Si Si O O Si O O O O O O O O Si O O O Si O O O O Si Si Si Si O Si Si O O O O O Si O O Hf O O Hf O Hf Hf O O O Hf Hf O O Hf O Hf O Hf O O O Hf O Hf O O O O O Hf O O O O O O O O O O O O O O O O Hf O O Hf Hf O O O Hf O O Hf Hf O O O Hf O O Hf Hf O Hf Hf Hf V V O O O Ga O V O Ga O O O O O Ga O O V O Ga O O O", "tags": "110010010100100011101110111010101001111001101001011001010110000100111010212121212121211122222212111112212222111211112111111211222211222212212122111111111111111111111111", "positions_angstrom": [[9.337, 2.804, 12.918], [4.252, 8.471, 9.726], [0.344, 5.976, 6.041], [9.718, 9.804, 5.229], [6.137, 5.014, 10.248], [4.152, 6.838, 7.727], [7.251, 0.693, 5.113], [2.303, 4.194, 11.413], [0.529, 8.757, 7.348], [6.953, 0.447, 11.053], [0.458, 9.596, 8.72], [3.5, 6.407, 6.3], [2.713, 5.651, 16.636], [6.832, 5.11, 6.591], [0.654, 3.058, 7.772], [5.507, 4.121, 6.459], [6.856, 10.469, 9.533], [8.827, 8.545, 10.969], [8.066, 5.798, 8.882], [6.113, 8.684, 7.733], [2.062, 2.16, 9.811], [4.945, 4.2, 9.482], [7.627, 5.624, 10.393], [4.323, 5.068, 5.844], [2.466, 1.595, 15.167], [2.83, 8.533, 10.538], [4.165, 5.312, 17.235], [5.189, 3.599, 7.967], [0.636, 2.108, 9.096], [5.562, 2.706, 5.587], [5.444, 6.476, 14.35], [8.28, 10.356, 7.317], [5.497, 0.355, 11.706], [6.818, 10.139, 8.0], [4.544, 0.043, 5.197], [2.985, 2.741, 10.998], [3.012, 5.628, 10.978], [4.292, 0.038, 13.957], [9.662, 9.023, 9.654], [5.759, 1.071, 5.75], [3.595, 9.379, 7.348], [2.187, 7.03, 10.749], [4.5, 2.954, 10.422], [9.48, 6.137, 6.97], [3.692, 5.225, 9.561], [8.721, 3.647, 7.321], [3.735, 7.748, 5.338], [1.726, 9.313, 9.673], [0.486, 8.895, 5.714], [9.977, 2.441, 10.215], [9.739, 8.262, 12.327], [1.92, 6.02, 6.518], [4.563, 8.34, 8.152], [7.586, 1.929, 11.169], [1.916, 9.595, 5.269], [8.509, 4.494, 11.14], [0.292, 7.362, 5.144], [4.03, 0.226, 12.389], [7.565, 0.999, 16.748], [8.717, 0.44, 5.845], [3.476, 9.358, 5.719], [0.119, 4.393, 5.562], [10.071, 3.192, 6.556], [8.885, 2.911, 11.38], [9.642, 1.796, 5.844], [0.574, 0.648, 8.344], [3.202, 9.409, 11.854], [3.143, 1.571, 12.108], [10.188, 7.526, 16.6], [8.234, 5.179, 7.458], [7.98, 9.797, 11.61], [5.866, 0.78, 7.347], [6.706, 5.84, 22.36], [2.726, 6.363, 15.191], [4.957, 6.954, 22.069], [10.454, 2.992, 17.726], [6.704, 4.467, 23.832], [4.951, 1.183, 18.985], [1.458, 3.177, 23.46], [6.666, 5.418, 20.301], [3.208, 4.468, 23.831], [8.315, 9.604, 18.942], [8.457, 8.427, 23.456], [8.764, 8.099, 20.163], [1.459, 9.682, 21.873], [8.214, 6.959, 18.485], [8.412, 4.792, 19.519], [3.121, 0.785, 20.234], [3.205, 5.84, 22.357], [3.206, 9.717, 23.832], [10.207, 0.594, 22.356], [10.206, 4.47, 23.833], [3.207, 2.027, 23.887], [6.707, 7.277, 23.885], [1.467, 6.672, 19.524], [1.458, 4.431, 21.876], [3.387, 10.338, 15.686], [9.096, 2.936, 19.435], [7.108, 9.973, 16.618], [3.852, 0.679, 17.378], [1.859, 6.576, 17.641], [8.455, 4.432, 21.877], [8.457, 3.176, 23.46], [6.744, 8.151, 20.363], [10.207, 2.029, 23.884], [3.206, 7.276, 23.882], [4.957, 1.705, 22.069], [10.207, 7.28, 23.884], [4.821, 3.069, 15.851], [7.848, 4.499, 15.43], [8.947, 1.295, 17.585], [8.455, 9.681, 21.872], [0.252, 8.361, 19.718], [9.98, 6.022, 20.267], [1.305, 1.775, 18.729], [5.262, 7.127, 18.609], [8.456, 6.956, 22.068], [3.364, 6.031, 20.227], [4.107, 3.178, 19.327], [4.65, 8.158, 20.172], [2.703, 8.514, 19.663], [2.116, 4.086, 16.435], [1.371, 10.139, 19.529], [6.706, 0.591, 22.359], [9.52, 4.828, 17.714], [10.165, 0.481, 20.301], [10.206, 9.72, 23.826], [1.458, 8.427, 23.456], [4.956, 9.678, 21.875], [1.458, 1.708, 22.069], [8.616, 6.125, 16.534], [2.217, 2.962, 20.019], [4.958, 4.429, 21.874], [6.707, 2.027, 23.885], [6.707, 9.718, 23.831], [4.957, 8.424, 23.458], [1.821, 9.049, 15.392], [8.456, 1.708, 22.068], [3.206, 0.591, 22.36], [6.75, 8.584, 18.116], [1.456, 6.957, 22.067], [5.048, 5.111, 18.992], [10.206, 5.842, 22.36], [4.958, 3.176, 23.458], [5.961, 7.88, 15.054], [8.818, 8.4, 13.824], [7.09, 8.712, 13.919], [9.611, 9.5, 14.922], [10.264, 2.876, 15.809], [8.905, 3.041, 14.657], [0.695, 9.945, 17.556], [3.189, 3.106, 15.374], [7.899, 7.173, 10.915], [6.539, 3.462, 16.413], [8.948, 6.912, 14.516], [1.288, 4.357, 19.086], [4.036, 6.052, 12.138], [6.769, 4.522, 17.958], [6.408, 1.832, 17.611], [8.512, 1.037, 19.49], [7.535, 1.927, 15.391], [3.297, 3.943, 13.926], [0.336, 9.024, 16.197], [5.219, 9.671, 18.938], [3.764, 5.757, 13.86], [4.71, 8.67, 15.817], [6.929, 7.311, 16.381], [6.744, 1.057, 20.184]]}, "structure_after_r2SCAN": {"cell_angstrom": [10.5, 10.5, 29.0], "elements": "O O Si O O O O O O Si Si Si Si O O Si O Si O O O Si Si O O Si O O Si O O O O Si O Si Si O O Si O O O O O O O O Si O O O Si O O O O Si Si Si Si O Si Si O O O O O Si O O Hf O O Hf O Hf Hf O O O Hf Hf O O Hf O Hf O Hf O O O Hf O Hf O O O O O Hf O O O O O O O O O O O O O O O O Hf O O Hf Hf O O O Hf O O Hf Hf O O O Hf O O Hf Hf O Hf Hf Hf V V O O O Ga O V O Ga O O O O O Ga O O V O Ga O O O", "tags": "110010010100100011101110111010101001111001101001011001010110000100111010212121212121211122222212111112212222111211112111111211222211222212212122111111111111111111111111", "positions_angstrom": [[9.668, 2.662, 12.873], [4.261, 8.465, 9.724], [0.344, 5.976, 6.041], [9.718, 9.804, 5.229], [6.228, 4.899, 10.279], [4.152, 6.838, 7.727], [7.251, 0.693, 5.113], [2.457, 4.146, 11.533], [0.529, 8.757, 7.348], [7.054, 0.367, 11.064], [0.458, 9.596, 8.72], [3.5, 6.407, 6.3], [3.466, 5.279, 16.74], [6.832, 5.11, 6.591], [0.654, 3.058, 7.772], [5.507, 4.121, 6.459], [6.964, 10.504, 9.516], [8.9, 8.458, 10.982], [8.128, 5.72, 8.92], [6.113, 8.684, 7.733], [2.084, 2.172, 9.851], [5.002, 4.155, 9.502], [7.717, 5.519, 10.438], [4.323, 5.068, 5.844], [3.037, 1.263, 15.416], [2.85, 8.501, 10.556], [4.898, 4.887, 17.347], [5.189, 3.599, 7.967], [0.678, 2.104, 9.088], [5.562, 2.706, 5.587], [6.1, 6.046, 14.25], [8.28, 10.356, 7.317], [5.557, 0.296, 11.61], [6.818, 10.139, 8.0], [4.544, 0.043, 5.197], [3.06, 2.682, 11.037], [3.15, 5.591, 11.086], [4.566, -0.121, 13.893], [9.676, 8.993, 9.646], [5.759, 1.071, 5.75], [3.595, 9.379, 7.348], [2.307, 6.982, 10.87], [4.55, 2.888, 10.408], [9.48, 6.137, 6.97], [3.782, 5.214, 9.637], [8.721, 3.647, 7.321], [3.735, 7.748, 5.338], [1.72, 9.243, 9.682], [0.486, 8.895, 5.714], [10.003, 2.405, 10.174], [9.978, 8.16, 12.23], [1.92, 6.02, 6.518], [4.563, 8.34, 8.152], [7.713, 1.823, 11.307], [1.916, 9.595, 5.269], [8.584, 4.395, 11.216], [0.292, 7.362, 5.144], [4.14, 0.146, 12.366], [8.288, 0.595, 16.779], [8.717, 0.44, 5.845], [3.476, 9.358, 5.719], [0.119, 4.393, 5.562], [10.071, 3.192, 6.556], [9.009, 2.819, 11.416], [9.642, 1.796, 5.844], [0.574, 0.648, 8.344], [3.233, 9.381, 11.863], [3.236, 1.495, 12.13], [10.938, 7.048, 16.586], [8.234, 5.179, 7.458], [8.016, 9.668, 11.61], [5.866, 0.78, 7.347], [7.518, 5.389, 22.412], [3.483, 5.994, 15.307], [5.769, 6.503, 22.121], [11.197, 2.568, 17.679], [7.516, 4.016, 23.884], [5.713, 0.729, 19.034], [2.27, 2.726, 23.512], [7.482, 4.985, 20.356], [4.02, 4.017, 23.883], [9.126, 9.16, 18.971], [9.269, 7.976, 23.508], [9.546, 7.64, 20.197], [2.272, 9.231, 21.926], [8.978, 6.528, 18.49], [9.208, 4.341, 19.549], [3.897, 0.361, 20.275], [4.018, 5.389, 22.41], [4.018, 9.266, 23.884], [11.019, 0.143, 22.408], [11.019, 4.019, 23.885], [4.019, 1.576, 23.939], [7.519, 6.826, 23.937], [2.258, 6.245, 19.612], [2.27, 3.98, 21.928], [4.015, 9.958, 15.716], [9.896, 2.495, 19.448], [7.844, 9.564, 16.674], [4.597, 0.181, 17.435], [2.625, 6.226, 17.729], [9.267, 3.981, 21.93], [9.269, 2.725, 23.512], [7.548, 7.732, 20.409], [11.019, 1.578, 23.936], [4.018, 6.825, 23.935], [5.769, 1.254, 22.122], [11.019, 6.829, 23.936], [5.475, 2.664, 15.913], [8.478, 4.128, 15.488], [9.692, 0.889, 17.583], [9.267, 9.23, 21.924], [1.043, 7.936, 19.787], [10.757, 5.588, 20.309], [2.07, 1.372, 18.71], [6.063, 6.682, 18.68], [9.268, 6.505, 22.121], [4.175, 5.61, 20.29], [4.869, 2.739, 19.378], [5.45, 7.71, 20.23], [3.508, 8.099, 19.72], [2.808, 3.738, 16.514], [2.166, 9.692, 19.55], [7.518, 0.14, 22.412], [10.265, 4.4, 17.72], [10.981, 0.063, 20.342], [11.018, 9.269, 23.878], [2.27, 7.976, 23.508], [5.768, 9.227, 21.927], [2.27, 1.257, 22.121], [9.325, 5.703, 16.558], [2.965, 2.526, 20.031], [5.77, 3.978, 21.926], [7.52, 1.576, 23.938], [7.519, 9.267, 23.883], [5.769, 7.973, 23.511], [2.523, 8.6, 15.38], [9.268, 1.257, 22.121], [4.018, 0.14, 22.412], [7.529, 8.164, 18.156], [2.268, 6.506, 22.12], [5.838, 4.658, 19.077], [11.018, 5.391, 22.412], [5.77, 2.725, 23.51], [6.633, 7.414, 15.031], [9.46, 8.028, 13.886], [7.752, 8.337, 13.979], [10.324, 9.091, 14.987], [10.915, 2.535, 15.76], [9.508, 2.711, 14.659], [1.462, 9.476, 17.586], [3.842, 2.74, 15.44], [8.014, 7.059, 10.972], [7.209, 3.035, 16.468], [9.652, 6.497, 14.463], [2.078, 3.974, 19.151], [4.23, 5.974, 12.21], [7.519, 4.067, 18.02], [7.125, 1.412, 17.649], [9.317, 0.58, 19.517], [8.214, 1.535, 15.432], [3.937, 3.562, 13.961], [1.063, 8.563, 16.221], [6.012, 9.232, 18.999], [4.346, 5.385, 13.866], [5.4, 8.339, 15.639], [7.595, 6.879, 16.386], [7.552, 0.626, 20.219]]}, "run_times": ["melt and quench of 2 cells with the learned potential PET-MAD, 64 runs (168 atoms): 2,579 to 6,578 s each on 4 vCPUs (AMD EPYC, Intel Xeon).", "r²SCAN relaxation, 128 runs (168 atoms): 126 to 1,663 s each on 16 vCPUs (AMD EPYC, Intel Xeon).", "HSE06 single point, 4 runs (168 atoms): 616 to 1,709 s each on 16 vCPUs (AMD EPYC, Intel Xeon)."]}